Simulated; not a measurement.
{"formula": "Sr2Y2Cu2O7", "space_group": "Ima2", "property": "orbital make-up of the electronic states", "method": {"name": "r²SCAN+U (U = 3 eV on Cu), with Löwdin's projections of the states", "program": "our DFT code", "known_error": "In our tests on eleven compounds of Cr to Ni, VASP's U, which acts on other orbitals than our DFT code's, gave the d states 1 to 9 points more of the valence edge, in one made the lowest empty state another band's, and moved the d states' centre up by up to 0.4 eV and the anion's p down by up to 0.6 in the five where those were compared, while another choice of orbitals often changes a share by 10 to 60% of itself."}, "notes": ["Our DFT code projects the states on free atoms' orbitals, made orthogonal by Löwdin's method, and our own script averages over energy, so counts and shares are approximate.", "A shell's centre is the mean energy of the middle 80% of its filled states, over all its element's atoms, and its marks are the means around their 10% and 90% points. Its count includes its share of the bonds, so a formally empty shell has one too.", "What a shell has below the lowest energy that is counted, as in the 2s bands of N, O and F, is left out, so its count can be short.", "Energies are from the valence-band top, and states are counted down to −12 eV. A shell may have gaps between its marks, so its centre is a mean and needn't be a level. Weight in a distant band can pull a mark far out, and the centre too.", "The U lowers the filled states of the shell that it acts on and raises the empty ones, so these figures depend on its size.", "The shares of the highest filled and the lowest empty state are means over any states that are degenerate with them. Those within 0.3 eV can differ, since a flatter band nearby can outweigh that state.", "The rest of the states lies in shells that aren't named, such as most elements' outer s, or in no orbital, as between the atoms. Most metals' empty p shells aren't projected on, so their neighbours' counts and shares take in part of that weight.", "The empty d shell of Sr is projected on for the shares, and not for the counts.", "The d shells of Sr and Y are wide enough to take in part of the neighbours' states, so their weight in the filled states can be too high.", "The remaining notes are on the crystal's structure and ground state.", "In our tests on ten oxides and oxychlorides of divalent Cu, the gap in r²SCAN with a U missed measured ones by 0.4 eV on average, and was from 1.0 too narrow to 0.4 too wide.", "r²SCAN+U can choose the wrong magnetic order, or give one to a crystal that really has none."], "caution": "The crystal's structure or ground state is in some doubt; see the notes after the results.", "structure": {"cell": {"a": 24.446, "b": 5.384, "c": 5.361}, "sites": [["Sr", "8c", 0.1406, 0.0076, 0], ["Y", "4a", 0, 0, 0.0065], ["Y", "4b", 0.25, 0.5376, 0.958], ["Cu", "8c", 0.0691, 0.4999, 0.0059], ["O", "4b", 0.25, 0.5595, 0.5412], ["O", "8c", 0.0582, 0.2503, 0.2566], ["O", "8c", 0.0604, 0.7508, 0.2553], ["O", "8c", 0.1643, 0.0241, 0.5191]], "relaxed_in": "r²SCAN+U (U = 3 eV on Cu)", "starting_structure": "a calculated one from the Alexandria database"}, "values": {"filled_shells": {"Y 4d": {"electrons_per_atom": 1.3, "centre_eV": -3.05, "lower_mark_eV": -5.2, "upper_mark_eV": -1.6}, "Cu 3d": {"electrons_per_atom": 9.2, "centre_eV": -3.78, "lower_mark_eV": -5.8, "upper_mark_eV": -1.4}, "O 2p": {"electrons_per_atom": 5.1, "centre_eV": -2.61, "lower_mark_eV": -5.2, "upper_mark_eV": -1.0}}, "shares_within_0.3_eV_of_the_valence_band_top_percent": {"O 2p": 68, "Cu 3d": 27, "Y 4d": 1, "the rest": 4}, "shares_within_0.3_eV_of_the_conduction_band_bottom_percent": {"Cu 3d": 67, "O 2p": 19, "Y 4d": 1, "the rest": 13}, "shares_of_the_highest_filled_state_percent": {"O 2p": 70, "Cu 3d": 25, "Y 4d": 1, "the rest": 3}, "shares_of_the_lowest_empty_state_percent": {"Cu 3d": 69, "O 2p": 15, "Y 4d": 1, "the rest": 15}}, "ground_state": {"method": "r²SCAN+U", "program": "our DFT code", "energy_above_hull_meV_per_atom": 75, "magnetic_order": "antiferromagnetic"}, "notes_on_the_results": {"notes": ["The remaining notes are on the crystal's structure and ground state.", "The electrons with a U may settle in several states, and this is the lowest that a search found in this cell."]}, "run_times": {"this_property": ["Our DFT code, r²SCAN+U single point with density of states, 2 runs (26 atoms, 5×5×5 k-mesh, 11×11×11 k-mesh for the density of states, spin-polarised): 14 to 18 min each on 16 vCPUs (Intel Xeon).", "Of these, the runs added for the analysis of the shells (methods run: r²SCAN+U) used 4.9 vCPU-hours.", "Of these, the runs added for the analysis of the band edges (methods run: r²SCAN+U) used 3.8 vCPU-hours.", "A calculation may also rest on runs that weren't added for it."]}}